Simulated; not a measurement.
{"formula": "Rb3Sc2UTe6", "space_group": "C2/m", "property": "orbital make-up of the electronic states", "method": {"name": "r²SCAN+rVV10, with Löwdin's projections of the states", "program": "our DFT code", "known_error": "In our tests on 61 crystals, our DFT code and VASP agreed within 0.05 eV on a centre and 1 point on a share nine times in ten, but another choice of orbitals often changes a share by 10 to 60% of itself, and typically moves a centre by 0.1 eV, or by 0.3 for an early metal's d and 0.7 for a metal's p."}, "notes": ["Our DFT code projects the states on free atoms' orbitals, made orthogonal by Löwdin's method, and our own script averages over energy, so counts and shares are approximate.", "A shell's centre is the mean energy of the middle 80% of its filled states, over all its element's atoms, and its marks are the means around their 10% and 90% points. Its count includes its share of the bonds, so a formally empty shell has one too.", "Energies are from the valence-band top, and states are counted down to −12 eV, or −17 for Rb 4p, Sc 3d, U 6d, Te 5s and Te 5p. A shell may have gaps between its marks, so its centre is a mean and needn't be a level. Weight in a distant band can pull a mark far out, and the centre too.", "In reality the 5f states of U are much changed by spin–orbit coupling and by correlation, which are left out, so their figures are only a rough guide.", "The shares of the highest filled and the lowest empty state are means over any states that are degenerate with them. Those within 0.3 eV can differ, since a flatter band nearby can outweigh that state.", "The rest of the states lies in shells that aren't named, such as most elements' outer s, or in no orbital, as between the atoms. Most metals' empty p shells aren't projected on, so their neighbours' counts and shares take in part of that weight.", "The d shells of Sc and U are wide enough to take in part of the neighbours' states, so their weight in the filled states can be too high.", "These states are calculated without spin–orbit coupling, which would split Rb 4p and Te 5p.", "The remaining notes are on the crystal's structure and ground state.", "A partly filled 5f shell has several states in r²SCAN, and a calculation can end in one that is up to 0.1 eV per atom above the lowest, with another gap and another ranking of the magnetic orders.", "The ground state's moments on uranium are the spins alone, without the orbital moments that spin–orbit coupling brings. The real moments on uranium, and their order, may be quite different, or they may vanish.", "The ground state's two gaps alone don't show whether spin–orbit coupling has inverted the bands.", "With spin–orbit coupling a gap in r²SCAN+rVV10 is usually too narrow, unless the bands are inverted, so it needn't be nearer the real one than the gap without.", "r²SCAN+rVV10 can choose the wrong magnetic order, or give one to a crystal that really has none."], "caution": "The crystal's structure or ground state is in some doubt; see the notes after the results.", "values": {"filled_shells": {"Rb 4p": {"electrons_per_atom": 6.0, "centre_eV": -12.43, "lower_mark_eV": -12.6, "upper_mark_eV": -12.0}, "Sc 3d": {"electrons_per_atom": 1.6, "centre_eV": -2.89, "lower_mark_eV": null, "upper_mark_eV": -2.0}, "U 6d": {"electrons_per_atom": 2.0, "centre_eV": null, "lower_mark_eV": null, "upper_mark_eV": -2.3}, "U 5f": {"electrons_per_atom": 3.2, "centre_eV": -0.19, "lower_mark_eV": -1.5, "upper_mark_eV": -0.1}, "Te 5s": {"electrons_per_atom": 1.7, "centre_eV": -11.22, "lower_mark_eV": -12.0, "upper_mark_eV": -10.7}, "Te 5p": {"electrons_per_atom": 4.8, "centre_eV": -2.85, "lower_mark_eV": -4.1, "upper_mark_eV": -1.8}}, "shares_within_0.3_eV_of_the_valence_band_top_percent": {"U 5f": 93, "Sc 3d": 3, "Te 5p": 3, "the rest": 1}, "shares_within_0.3_eV_of_the_conduction_band_bottom_percent": {"Sc 3d": 61, "U 6d": 18, "Te 5p": 6, "U 5f": 2, "the rest": 13}, "shares_of_the_highest_filled_state_percent": {"U 5f": 91, "Te 5p": 8, "Sc 3d": 1}, "shares_of_the_lowest_empty_state_percent": {"Sc 3d": 57, "U 6d": 23, "Te 5p": 4, "the rest": 15}, "other_spins_edge_below_the_valence_band_top_eV": 1.14, "other_spins_edge_above_the_conduction_band_bottom_eV": 0.13, "top_and_bottom_have_opposite_spins": false}, "structure": {"cell": {"a": 7.642, "b": 13.233, "c": 8.793, "beta": 106.9}, "sites": [["Rb", "2a", 0, 0, 0], ["Rb", "4g", 0, 0.3392, 0], ["Sc", "4h", 0, 0.1674, 0.5], ["U", "2d", 0, 0.5, 0.5], ["Te", "4i", 0.2135, 0, 0.6948], ["Te", "8j", 0.2416, 0.3243, 0.6973]], "relaxed_in": "r²SCAN+rVV10", "starting_structure": "a calculated one from the Alexandria database"}, "ground_state": {"method": "r²SCAN+rVV10", "program": "our DFT code", "energy_above_hull_meV_per_atom": 10, "magnetic_order": "ferromagnetic", "kind_of_order_is_decided_in_this_method": false}, "notes_on_the_results": {"notes": ["Part of U 6d lies far down, among the s bands, which pull its lower mark down to −11.2 eV, and can pull its centre too, which comes out at −4.09 eV, so neither is given as a value.", "Part of Sc 3d lies far down, among the s bands, which pull its lower mark down to −7.0 eV, so that isn't given as a value.", "The highest energy at which Rb 4p holds most of the states is −12.24 eV, and the next band begins 0.15 eV above that.", "The remaining notes are on the crystal's structure and ground state.", "The magnetic order is undecided, since the lowest states are too close to rank with confidence. The spins lie 7.6 Å or more apart and hardly couple, so they would be paramagnetic at all but the lowest temperatures.", "The gap depends on the order: in r²SCAN+rVV10 and on the same k-points, another state, with opposed spins and no net moment, has a gap that is 0.09 eV wider.", "In r²SCAN+rVV10, a gap as narrow as this crystal's is often half the real one, or less."]}, "run_times": {"this_property": ["Our DFT code, r²SCAN+rVV10 single point with density of states (12 atoms, 100 k-points, 567-point k-mesh for the density of states, spin-polarised): 62 s on 16 vCPUs (AMD EPYC)."]}}